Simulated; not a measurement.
{"formula": "In3PS3", "space_group": "Pmn2_1", "property": "second-order optical susceptibility", "method": {"name": "r²SCAN perturbation theory to third order, for the electrons at low frequency with the ions held, on the structure from r²SCAN+rVV10", "program": "The DFT code, with our own scripts for the figures over directions", "known_error": "In our tests on CdTe, ZnGeP₂, GaAs and ZnO, whose gaps in r²SCAN are under 1.5 eV, the largest entries were 1.2, 1.2, 1.35 and 3.2 times those measured with infrared light (ZnO's by Zu et al., arXiv:2304.14532), and a smaller entry was far rougher."}, "notes": ["The response has local fields but no excitons, and keeps r²SCAN's own gap, which is about 1.2 eV on its k-mesh, though a mesh can miss the band edges.", "d is half of χ⁽²⁾, in Voigt's notation with x, y and z along a, b and c. Symmetry, and Kleinman's at low frequency, gives the entries that aren't listed, and all change sign in the inverted crystal.", "A powder's d is Kurtz and Perry's root mean square over orientations, which ignores phase matching. The largest d is a size, without its sign.", "The remaining notes are on the crystal's structure and ground state.", "The gap in r²SCAN+rVV10 is typically 20 to 30% too narrow, by our tests."], "structure": {"cell": {"a": 4.019, "b": 16.034, "c": 5.698}, "sites": [["In", "2a", 0, 0.066, 0], ["In", "2a", 0, 0.5662, 0.013], ["In", "2a", 0, 0.7998, 0.0094], ["P", "2a", 0, 0.9324, 0.764], ["S", "2a", 0, 0.2002, 0.7792], ["S", "2a", 0, 0.4331, 0.7818], ["S", "2a", 0, 0.6824, 0.7483]], "relaxed_in": "r²SCAN+rVV10", "starting_structure": "a calculated one, made by putting other elements into a structure from the Materials Project or the Crystallography Open Database and relaxing it with the learned potential PET-OMat"}, "values": {"powder_d_pm_per_V": 23.6, "largest_d_with_pump_and_harmonic_polarised_alike_pm_per_V": 35.3, "light_polarised_for_that_d": "at θ = 53° from z and φ = 0° from x", "d_pm_per_V": {"d31": 29.2, "d32": -25.7, "d33": 7.68}, "refractive_indices_for_light_polarised": {"along a": 2.535, "along b": 2.509, "along c": 2.494}, "miller_ratio_pm_per_V": 0.157}, "ground_state": {"method": "r²SCAN+rVV10", "program": "dft", "energy_above_hull_meV_per_atom": 59, "magnetic_order": "none"}, "notes_on_the_results": {"notes": ["Miller's ratio is the powder's d over the cube of the mean linear susceptibility. The run bounds its own numerical error at 0.03 pm/V in an entry of d."]}, "run_times": {"this_property": ["r²SCAN DFPT Raman tensors and χ⁽²⁾ with their ground state (14 atoms, 48 k-points, 288-point k-mesh for the density and further k-points of its own for the field's response): 15 min on 16 vCPUs (Intel Xeon)."]}}